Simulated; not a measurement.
{"formula": "SnS", "space_group": "Pnma", "property": "relaxed structure and ground state", "method": {"name": "vdW-DF3-opt2", "program": "VASP 6.6.1", "in_general": "The crystal is relaxed with density functional theory in VASP, a plane-wave PAW code, using vdW-DF3-opt2, a nonlocal van der Waals functional, with spin. DFT starts from a learned potential's guess (PET-MAD or PET-OMat) where that lies near the starting structure, and from the starting structure too where the guess goes far. A few collinear magnetic orders are tried wherever a moment survives, and the relaxation keeps the starting symmetry unless such an order lowers it. All this is at 0 K, for perfectly ordered crystals, without zero-point energy, spin–orbit coupling or a Hubbard U. VASP gives the energies, forces and stresses, and our own optimiser moves the atoms and the cell, with the stress corrected for the finite cutoff."}, "structure": {"cell": {"a": 11.255, "b": 4.013, "c": 4.323}, "sites": [["Sn", "4c", 0.1194, 0.25, 0.1204], ["S", "4c", 0.3521, 0.25, 0.0268]], "relaxed_in": "vdW-DF3-opt2", "starting_structure": "a measured one from the Crystallography Open Database", "before_relaxation": {"space_group": "Pnma", "cell": {"a": 11.2, "b": 3.987, "c": 4.334}, "sites": [["Sn", "4c", 0.1194, 0.25, 0.1198], ["S", "4c", 0.3508, 0.25, 0.0207]]}}, "values": {"volume_Å3_per_atom": 24.41, "density_g_per_cm3": 5.13, "formation_energy_eV_per_atom": -0.541, "band_gap_eV": 0.79, "least_direct_gap_eV": 0.9, "magnetic_order": "none"}, "measured": ["Measured at an unlisted temperature: a = 11.200 Å, b = 3.987 Å and c = 4.334 Å (Zeitschrift für Kristallographie 148, 295, 1978; COD 8104281). The relaxed volume is 0.9% larger. In the measured cell, the relaxed fractional coordinates put every atom within 0.03 Å of its measured place."], "notes_on_the_results": {"notes": ["Relaxed SnS: space group Pnma, 8 atoms in the primitive cell, 24.41 Å³ per atom, 5.13 g/cm³", "Neighbours: Sn has 5 S (1 at 2.65, 2 at 2.69 and 2 at 3.27 Å) [SnS₃ trigonal pyramid; 1 more S at 3.37 Å]. S has 5 Sn (1 at 2.65, 2 at 2.69 and 2 at 3.27 Å). The shortest Sn–Sn distance is 3.51 Å.", "The strongest bonds, judged by their lengths, form layers, and the shortest contact between those is Sn–S at 3.37 Å.", "Formation energy: −0.541 eV per atom, from white Sn (space group I4_1/amd; vdW-DF3-opt2 puts this form 13 meV per atom lower than grey Sn) and orthorhombic S₈ (space group Fddd).", "Magnetism: no moments survive from a start with parallel spins.", "Band gap (vdW-DF3-opt2): 0.79 eV, indirect, from a point near k = (0, 0, 0.43) to a point near k = (0, 0.33, 0). The least direct gap is 0.90 eV, at a point near k = (0, 0.32, 0). Here k is in the reciprocal axes of the conventional cell."]}, "run_times": {"this_calculation": ["VASP, vdW-DF3-opt2 single point (8 atoms, 24 k-points, spin-polarised, light settings): 40 s on 16 vCPUs (Intel Xeon).", "The learned potential PET-OMat, finite-difference Hessian to precondition DFT's relaxation, 3 runs (8 atoms): 8 to 10 s each on 4 vCPUs (Intel Xeon), summing to 27 s.", "VASP, vdW-DF3-opt2 relaxation, 3 runs (8 atoms): from 1.9 min (50 k-points, 4 steps) to 2.9 min (24 k-points, 6 steps) on 16 vCPUs (AMD EPYC), summing to 6.9 min.", "VASP, vdW-DF3-opt2 single point with band energies (8 atoms, 100 k-points, bands at 199 k-points): 2.6 min on 16 vCPUs (AMD EPYC).", "Together these used 2.7 vCPU-hours."]}}